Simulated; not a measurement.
{"title": "H₂O(g) + H* → OH* + H₂(g), at a surface Al atom on H-covered AlN(0001)", "sort": "exchange with a surface group", "process": "epitaxy on AlN from the vapour, or its doping, pretreatment or contamination", "equation": "H₂O(g) + H* → OH* + H₂(g)", "surface": "H-covered AlN(0001): the face that ends in Al. Three top atoms in four bear H. The site is two neighbouring top atoms (Al and Al), which each bear H. The step takes place at the first of those two atoms. In the equation, * marks a group on the surface.", "molecules": ["water"], "series": [{"series": "exchange with a surface group, as the reaction changes (crystal: AlN; face: (0001); cover of the other sites: H; other atom's group: H; at a surface Al atom, with one top atom in four uncovered)", "what_changes": "the reaction", "here": "H₂O(g) + H* → OH* + H₂(g)"}, {"series": "exchange with a surface group, as the crystal changes (reaction: H₂O(g) + H* → OH* + H₂(g); face: (0001); cover of the other sites: H; other atom's group: H)", "what_changes": "the crystal", "here": "AlN, at a surface Al atom, with one top atom in four uncovered"}], "method": {"slab": "The slab has 8 atomic layers, and was built at the bulk's r²SCAN+rVV10 lattice constants. Its lowest two layers are held, as is the underside's ending of H on three dangling bonds in four and BF₃ on the fourth. The top's reconstruction and cover were chosen, and weren't tested against others. For this record DFT relaxed all but the 45 held atoms of the slab's 126 (Al₄₈B₃N₄₈H₁₈F₉), in a periodic cell of 10.75 by 10.75 Å at 120° (1.00 nm²) that is 25 Å high.", "dft": "Plane-wave PAW DFT in our DFT code, with a cutoff of 570 eV (around which the plane waves fade out), a 2×2 mesh of k-points shifted from Γ by 0.5 and 0.5 of a step, Gaussian smearing of 0.02 eV and a dipole correction. Each gas is one molecule in a box, at the same cutoff. Structures were converged on r²SCAN+rVV10's own forces, to 0.03 eV/Å unless a doubt says otherwise, by our optimiser, in which a learned potential only chooses the next point. Each energy is then a single point with a search for lower electronic states, magnetic ones included. The values in HSE06-D3(BJ), rev-vdW-DF2, RPBE and ωB97M-V are such single points on r²SCAN+rVV10's structures, and not those methods' own minima or saddles. RPBE has no dispersion term, so can put a state that dispersion binds, as it does a large adsorbed molecule, far too high. The values on a finer k-mesh are single points on the same structures. VASP 6.6.1 repeated r²SCAN+rVV10's single points, with its own PAW datasets and a cutoff of 600 eV.", "search": "Paths were searched with the potential PET-MAD (PET-MAD-S 1.6, learned from r²SCAN without spin), with D3(BJ) added. From 1 choice of reacting atoms it relaxed 112 poses with the bonds half made, tried to climb from 17 of them to saddles, and drove the bonds from 10 other starts, and found 25 paths, repeats included. 4 of the lowest paths were then tried in DFT. The record gives one that runs downhill from the gas if there is one, and otherwise the lowest, preferring those without side reactions. Each saddle has a negative curvature in DFT, and was followed down on both sides. A lower path, or another reaction altogether, may exist. Any barrier between the gas and the path's start wasn't searched for in DFT.", "zero_point_terms": "They are harmonic, from the vibrations of 8 atoms at and around the reacting bonds, with all the others held. Each is for r²SCAN+rVV10's own states, and needn't suit a method whose value is between others.", "warnings": "The optimiser's points go through the program's interface for dynamics, which can warn of a trajectory's energy whenever the search jumps to an unrelated structure. A real change of electronic state at a given structure shows against its single point, and is then listed as a doubt."}, "known_errors": ["This sort of step hasn't been checked against measurements. Where 17 of our saddles' energies from the gas were set against experiments, mostly for small molecules on silicon and metals, r²SCAN+rVV10 was off by 0.38 eV on average (70% of their mean size), and too low in 16. On the same structures the error was 0.30 eV (55%) in rev-vdW-DF2, 0.28 eV (51%) in RPBE.", "In 94 random steps of this kind, a second search with two to four times the tries found a path more than 0.1 eV lower, or one with no barrier, in 6, where barriers averaged 1.0 eV. Six slower ones hadn't ended, and neither search can find a mechanism that wasn't among its routes.", "On our structures, mostly of non-metals, VASP's single points repeated 133 of r²SCAN+rVV10's barriers to 0.008 eV on average (1% of their mean size), and 159 reaction energies to 0.012 eV (1%). A finer k-mesh moved such values by under 0.01 eV on average (under 1%), and by 0.17 eV at most.", "Energies are electronic ones, extrapolated to no smearing, with no zero-point, thermal or entropy terms and no spin–orbit coupling. They hold for this slab and coverage, and the slab's size wasn't varied for this case."], "doubts": ["Some of these results are doubtful; see the notes after them."], "reacting_bonds": {"site_and_mechanism": "the molecule's H atom bonds to the surface group's H atom, and the rest of the molecule stays on the surface", "bonds_to_form": ["H128–H125"], "bonds_to_break": ["O127–H128", "Al6–H125"], "pairs_that_the_search_drew_together": ["O127–Al6"]}, "outcome": "One saddle was found on the path.", "values": [{"quantity": "barrier, for a later part of the step", "definition": "The energy of the saddle less that of the adsorbed complex. The path itself starts 0.36 eV above the latter, and no barrier between those two was calculated.", "eV": null, "withheld_because": ["The path's saddle only joins two like structures, in which like atoms have changed places, so it isn't this step's."]}, {"quantity": "saddle's energy from the gas, for a later part of the step", "definition": "The energy of the saddle less that of the reactants apart. It's negative where the saddle lies below the gas's level.", "eV": null, "withheld_because": ["The path's saddle only joins two like structures, in which like atoms have changed places, so it isn't this step's."]}, {"quantity": "reverse barrier, for a part of the step", "definition": "The energy of the saddle less that of the path's end.", "eV": null, "withheld_because": ["The path's saddle only joins two like structures, in which like atoms have changed places, so it isn't this step's."]}, {"quantity": "adsorption energy", "definition": "The energy of the adsorbed complex less that of the reactants apart. It's negative where the gas binds, before it reacts. Only places near the reacting sites were searched.", "eV": {"r²SCAN+rVV10": -2.21, "HSE06-D3(BJ)": -2.13, "rev-vdW-DF2": -1.97, "RPBE": -1.48, "ωB97M-V": -2.16, "r²SCAN+rVV10 on a finer k-mesh": -2.21, "r²SCAN+rVV10 in VASP": -2.24}, "agreement": "The slab's 4 methods with dispersion agree on the sign, and span 0.24 eV, or 11% of r²SCAN+rVV10's value. RPBE, without dispersion, has the same sign as r²SCAN+rVV10.", "zero_point_term_to_add_eV": {"r²SCAN+rVV10": 0.11}}, {"quantity": "reaction energy", "definition": "The energy of the products apart less that of the reactants apart. It's negative where the step releases energy. The surface after was relaxed from this path's end, and may not be in its lowest form.", "eV": {"r²SCAN+rVV10": -1.79, "HSE06-D3(BJ)": -1.6, "rev-vdW-DF2": -1.65, "RPBE": -1.35, "ωB97M-V": -1.7, "r²SCAN+rVV10 on a finer k-mesh": -1.79, "r²SCAN+rVV10 in VASP": -1.8}, "agreement": "The slab's 4 methods with dispersion agree on the sign, and span 0.19 eV, or 11% of r²SCAN+rVV10's value. RPBE, without dispersion, has the same sign as r²SCAN+rVV10.", "zero_point_term_to_add_eV": {"r²SCAN+rVV10": -0.09}}, {"quantity": "reaction energy before anything leaves", "definition": "The energy of the path's end less that of the reactants apart.", "eV": {"r²SCAN+rVV10": -1.85, "HSE06-D3(BJ)": -1.68, "rev-vdW-DF2": -1.65, "RPBE": -1.14, "ωB97M-V": -1.69, "r²SCAN+rVV10 on a finer k-mesh": -1.85, "r²SCAN+rVV10 in VASP": -1.88}, "agreement": "The slab's 4 methods with dispersion agree on the sign, and span 0.20 eV, or 11% of r²SCAN+rVV10's value. RPBE, without dispersion, has the same sign as r²SCAN+rVV10.", "zero_point_term_to_add_eV": {"r²SCAN+rVV10": 0.03}}, {"quantity": "desorption energy of what leaves", "definition": "The energy of the products apart less that of the path's end. It includes the surface's relaxation afterwards, and no barrier to it was searched for.", "eV": {"r²SCAN+rVV10": 0.06, "HSE06-D3(BJ)": 0.09, "rev-vdW-DF2": 0.0, "RPBE": -0.2, "ωB97M-V": -0.02, "r²SCAN+rVV10 on a finer k-mesh": 0.06, "r²SCAN+rVV10 in VASP": 0.08}, "agreement": "The slab's 4 methods with dispersion lie on both sides of zero, and span 0.11 eV. RPBE, without dispersion, has the opposite sign to r²SCAN+rVV10.", "zero_point_term_to_add_eV": {"r²SCAN+rVV10": -0.12}}], "notes": ["No rate is given, since the barrier or the vibrations that were calculated don't support one."], "states": {"about": "All of these are r²SCAN+rVV10's, unless a key names another method. An atom's number is its place in the cell, and a bonded neighbour is any atom within about 1.3 times the sum of the covalent radii, which at a saddle can be a mere contact. Energies count from the surface before the step, with any arriving gas far away. An imaginary wavenumber is from DFT's curvature along a direction that the optimiser's model gave, so its size is a lower limit. Stiff vibrations are the harmonic ones above 1300 cm⁻¹, of the atoms around the reacting bonds alone. A slab's gap and edges are those of the whole thin slab at its k-points, surface states and underside included, so they aren't the material's own. Those points omit Γ, so they can overstate even the slab's gap, and serve only to compare states. Where a molecule has no bound empty level, its LUMO is a state of its box. The dipole is the whole cell's, and is positive where its positive end is on top.", "in_order": [{"state": "the surface before the step", "is": "a minimum", "lengths_Å": {"Al6–H125": 1.58}, "stiff_vibrations_per_cm": [1946], "bonded_neighbours_Å": {"Al6": "H125 1.58, N17 1.91, N16 1.93, N20 1.93", "H125": "Al6 1.58"}, "bader_charges_e": {"Al6": 2.44, "H125": -0.74}, "gap_eV": {"r²SCAN+rVV10": 4.08, "HSE06-D3(BJ)": 4.86}, "band_edges_from_the_vacuum_eV": {"r²SCAN+rVV10": {"highest_filled": -8.15, "lowest_empty": -4.07}, "HSE06-D3(BJ)": {"highest_filled": -8.65, "lowest_empty": -3.79}}, "dipole_e_Å": -0.35}, {"state": "the arriving gas", "is": "a molecule of H₂O", "lengths_Å": {"O127–H128": 0.96}, "stiff_vibrations_per_cm": [1642, 3812, 3915], "bonded_neighbours_Å": {"O127": "H128 0.96, H129 0.96", "H128": "O127 0.96"}, "bader_charges_e": {"O127": -1.14, "H128": 0.57}, "homo_lumo_gap_eV": {"r²SCAN+rVV10": 7.22, "HSE06-D3(BJ)": 7.97}}, {"state": "the adsorbed complex", "is": "a minimum off the path, the lowest that was found with the gas whole, which may lie at another site", "energy_eV": -2.21, "lengths_Å": {"O127–H128": 0.98, "O127–Al10": 1.88, "H129–Al10": 2.43}, "stiff_vibrations_per_cm": [1606, 1918, 3389, 3577], "bonded_neighbours_Å": {"Al10": "N22 1.86, N20 1.86, N24 1.87, O127 1.88", "O127": "H128 0.98, H129 0.99, Al10 1.88", "H128": "O127 0.98", "H129": "O127 0.99"}, "bader_charges_e": {"Al10": 2.52, "O127": -1.34, "H128": 0.65, "H129": 0.65, "sum over the atoms from the gas": -0.04}, "gap_eV": {"r²SCAN+rVV10": 4.27, "HSE06-D3(BJ)": 5.06}, "dipole_e_Å": 0.05, "other_bonds_since_the_reactants": "Al10–O127 formed"}, {"state": "the path's start", "is": "a minimum", "energy_eV": -1.85, "lengths_Å": {"H128–H125": 0.81, "O127–H128": 1.73, "Al6–H125": 1.87, "O127–Al6": 3.13}, "other_bonds_since_the_reactants": "Al10–O127 formed"}, {"state": "the saddle", "is": "a saddle", "energy_eV": -1.75, "lengths_Å": {"H128–H125": 0.77, "O127–H128": 2.76, "Al6–H125": 2.04, "O127–Al6": 3.35}, "angles_deg": {"O127–H128–H125": 87, "Al6–H125–H128": 79}, "imaginary_wavenumber_per_cm": 233, "stiff_vibrations_per_cm": [3899, 4077], "bonded_neighbours_Å": {"Al6": "N20 1.83, N17 1.83, N16 1.86", "H125": "H128 0.77", "O127": "H129 0.96, Al10 1.70", "H128": "H125 0.77"}, "bader_charges_e": {"Al6": 2.48, "H125": -0.01, "O127": -1.45, "H128": -0.01}, "gap_eV": {"r²SCAN+rVV10": 4.03, "HSE06-D3(BJ)": 4.86}, "dipole_e_Å": -0.07, "other_bonds_since_the_reactants": "Al10–O127 formed"}, {"state": "the path's end", "is": "a minimum", "energy_eV": -1.85, "lengths_Å": {"H128–H125": 0.83, "O127–H128": 2.47, "Al6–H125": 2.05, "O127–Al6": 3.11}, "stiff_vibrations_per_cm": [1351, 3085, 3846], "bonded_neighbours_Å": {"Al6": "H128 1.84, N20 1.84, N17 1.85, N16 1.87", "H125": "H128 0.83", "O127": "H129 0.96, Al10 1.74", "H128": "H125 0.83, Al6 1.84"}, "bader_charges_e": {"Al6": 2.48, "H125": 0.28, "O127": -1.4, "H128": -0.35}, "gap_eV": {"r²SCAN+rVV10": 4.14, "HSE06-D3(BJ)": 4.94}, "dipole_e_Å": -0.04, "other_bonds_since_the_reactants": "Al6–H128 and Al10–O127 formed"}, {"state": "the surface after the step", "is": "a minimum", "lengths_Å": {"O127–Al6": 1.91}, "stiff_vibrations_per_cm": [3664], "bonded_neighbours_Å": {"Al6": "N20 1.86, N17 1.87, N16 1.94, O127 1.91", "O127": "H129 0.97, Al6 1.91, Al10 1.93"}, "bader_charges_e": {"Al6": 2.51, "O127": -1.51}, "gap_eV": {"r²SCAN+rVV10": 4.21, "HSE06-D3(BJ)": 4.99}, "band_edges_from_the_vacuum_eV": {"r²SCAN+rVV10": {"highest_filled": -7.7, "lowest_empty": -3.49}, "HSE06-D3(BJ)": {"highest_filled": -8.21, "lowest_empty": -3.22}}, "dipole_e_Å": -0.01, "other_bonds_since_the_reactants": "Al10–O127 formed"}, {"state": "the leaving gas", "is": "a molecule of H₂", "lengths_Å": {"H128–H125": 0.74}, "stiff_vibrations_per_cm": [4429], "bonded_neighbours_Å": {"H125": "H128 0.74", "H128": "H125 0.74"}, "bader_charges_e": {"H125": 0.0, "H128": 0.0}, "homo_lumo_gap_eV": {"r²SCAN+rVV10": 10.91, "HSE06-D3(BJ)": 11.49}}]}, "structures": {"about": "Positions in Å of the reacting groups and the atoms that hold them, with the vacuum along +z. The slab is periodic in its plane, so two bonded atoms may be printed a cell apart. The minima and saddles are r²SCAN+rVV10's.", "the path's start": "Al6 3.58 3.15 15.94; Al10 3.57 6.18 16.10; N16 4.47 1.57 15.49; N17 1.80 3.12 15.47; N20 4.51 4.65 15.43; H125 3.62 3.15 17.81; O127 3.54 5.69 17.76; H128 3.59 3.96 17.81; H129 3.00 6.10 18.44", "the saddle": "Al6 3.58 3.14 15.89; Al10 3.57 6.21 16.13; N16 4.47 1.56 15.47; N17 1.80 3.11 15.46; N20 4.50 4.65 15.45; H125 3.97 3.08 17.89; O127 3.62 5.89 17.80; H128 3.21 3.16 17.89; H129 3.25 6.43 18.49", "the path's end": "Al6 3.58 3.15 15.95; Al10 3.57 6.18 16.09; N16 4.47 1.57 15.49; N17 1.80 3.12 15.47; N20 4.51 4.65 15.43; H125 3.58 4.04 17.80; O127 3.53 5.68 17.76; H128 3.60 3.21 17.79; H129 2.96 6.07 18.43"}, "notes_on_the_results": {"doubts": ["At the path's start O127–H128 parted already. No saddle was located for that, and one may lie higher.", "At the saddle none of the step's own bonds is clearly forming or breaking: each is either well beyond a bond's length or little changed by the unstable mode, in which H125 moves most. So it's either a very loose saddle or that of another motion on the way, such as a group's turning. Values that rest on it are this path's, and a better path may lie lower."]}, "run_times": ["relaxations with the learned potential PET-MAD and D3(BJ) (126 atoms): 29 s on 8 vCPUs (Intel Xeon).", "search for the step's paths with the learned potential PET-MAD and D3(BJ) (129 atoms): 5,296 s on 16 vCPUs (AMD EPYC).", "r²SCAN+rVV10 relaxation in our DFT code, with the learned potential PET-MAD choosing the steps, 4 runs (126 to 129 atoms): 56 to 164 s each on 16 vCPUs (AMD EPYC, Intel Xeon).", "r²SCAN+rVV10 single point in our DFT code, with a search for lower electronic states, 8 runs (126 to 129 atoms): 69 to 385 s each on 16 vCPUs (AMD EPYC, Intel Xeon).", "r²SCAN+rVV10 relaxation of a molecule in our DFT code, with the learned potential PET-MAD choosing the steps, 2 runs (2 to 3 atoms): 17 to 20 s each on 8 vCPUs (AMD EPYC, Intel Xeon).", "r²SCAN+rVV10 single point of a molecule in our DFT code, with a search for lower electronic states, 4 runs (2 to 3 atoms): 17 to 85 s each on 8 vCPUs (AMD EPYC, Intel Xeon).", "r²SCAN+rVV10 search for saddles and their ends in our DFT code, with the learned potential PET-MAD choosing the steps (129 atoms): 643 s on 16 vCPUs (AMD EPYC).", "rev-vdW-DF2 single point of a molecule in our DFT code, with a search for lower electronic states, 2 runs (2 to 3 atoms): 19 to 33 s each on 8 vCPUs (AMD EPYC, Intel Xeon).", "RPBE single point of a molecule in our DFT code, with a search for lower electronic states, 2 runs (2 to 3 atoms): 12 to 17 s each on 8 vCPUs (AMD EPYC, Intel Xeon).", "HSE06-D3(BJ) single point of a molecule in our DFT code, with a search for lower electronic states, 2 runs (2 to 3 atoms): 17 to 37 s each on 8 vCPUs (AMD EPYC, Intel Xeon).", "ωB97M-V single point of a molecule in our DFT code, with a search for lower electronic states, 2 runs (2 to 3 atoms): 63 to 126 s each on 8 vCPUs (Intel Xeon).", "rev-vdW-DF2 single point in our DFT code, with a search for lower electronic states (126 atoms): 196 s on 16 vCPUs (Intel Xeon).", "RPBE single point in our DFT code, with a search for lower electronic states (126 atoms): 199 s on 16 vCPUs (Intel Xeon).", "HSE06-D3(BJ) single point in our DFT code, with a search for lower electronic states (126 atoms): 602 s on 16 vCPUs (Intel Xeon).", "ωB97M-V single point in our DFT code, with a search for lower electronic states (126 atoms): 1,336 s on 16 vCPUs (AMD EPYC).", "rev-vdW-DF2 single points on 4 structures in our DFT code, with a search for lower electronic states (129 atoms): 855 s on 16 vCPUs (Intel Xeon).", "RPBE single points on 4 structures in our DFT code, with a search for lower electronic states (129 atoms): 305 s on 16 vCPUs (Intel Xeon).", "HSE06-D3(BJ) single points on 4 structures in our DFT code, with a search for lower electronic states (129 atoms): 83 s on one H100.", "ωB97M-V single points on 4 structures in our DFT code, with a search for lower electronic states (129 atoms): 194 s on one H100.", "r²SCAN+rVV10 single points on 4 structures in our DFT code, with a search for lower electronic states (129 atoms): 1,895 s on 16 vCPUs (Intel Xeon).", "r²SCAN+rVV10 force constants by finite differences in our DFT code, 5 runs (126 to 129 atoms): 297 to 1,650 s each on 16 vCPUs (AMD EPYC, Intel Xeon).", "r²SCAN+rVV10 force constants by finite differences in our DFT code, 2 runs (2 to 3 atoms): 47 to 87 s each on 8 vCPUs (AMD EPYC, Intel Xeon)."]}